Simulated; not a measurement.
{"formula": "Ag2BiGaS4", "space_group": "Pmn2_1", "property": "refractive index and optical absorption", "method": {"name": "r²SCAN by independent particles, moved to HSE06's gap, without excitons, local fields, phonons or spin–orbit coupling", "program": "dft", "known_error": "In our tests on 54 crystals with direct gaps over 1.2 eV, it missed the refractive index measured below the gap by 3% on average, while Abbe numbers were about a quarter too high, and absorption near the edge was often only half the measured."}, "notes": ["If p, d or f levels of Bi form a band edge, spin–orbit coupling mixes them, which can brighten a weak or forbidden transition, though not one that parity forbids, and can shrink the spread between polarisations.", "The onsets share the error of HSE06's gap. In our tests on 56 compounds of Tl, Pb or Bi, HSE06 without spin–orbit coupling missed the measured gap by 0.5 eV on average, and was usually too wide.", "Coordinates of k are in the reciprocal axes of the conventional cell.", "The remaining notes are on the crystal's structure and ground state.", "r²SCAN puts Cu's and Ag's filled d levels too high, so such a compound's gap is typically 0.6 to 1.1 eV too narrow, and can close.", "With spin–orbit coupling a gap in r²SCAN is usually too narrow, so it needn't be nearer the real one than the gap without."], "caution": "Some of these results are doubtful; see the notes after them.", "values": {"refractive_index_at_long_wavelengths": 2.65, "electronic_permittivity": 7.04, "refractive_index_at_589_nm": 2.96, "refractive_index_at_589_nm_by_polarisation": {"along a": 3.26, "along b": 2.71, "along c": 2.9}, "birefringence_at_long_wavelengths": 0.336, "birefringence_at_589_nm": 0.55, "abbe_number": null, "onset_of_direct_absorption_at_1_per_μm_eV": 2.37, "onset_above_band_gap_eV": 0.46, "onset_of_direct_absorption_at_10_per_μm_eV": 2.79, "direct_absorption_at_589_nm_per_μm": 0, "efficiency_of_an_ideal_solar_cell_0.5_μm_thick_by_direct_absorption_percent": 12.2}, "structure": {"cell": {"a": 8.981, "b": 6.713, "c": 6.372}, "sites": [["Ag", "4b", 0.2525, 0.1904, 0], ["Bi", "2a", 0, 0.2894, 0.478], ["Ga", "2a", 0, 0.6644, 0.9985], ["S", "2a", 0, 0.3396, 0.8871], ["S", "2a", 0, 0.6616, 0.3638], ["S", "4b", 0.2084, 0.8213, 0.8944]], "relaxed_in": "r²SCAN", "starting_structure": "a calculated one from the Alexandria database"}, "ground_state": {"method": "r²SCAN", "program": "dft", "energy_above_hull_meV_per_atom": 54, "magnetic_order": "none"}, "notes_on_the_results": {"notes": ["Every transition is moved up by 0.64 eV, which makes the least direct gap 2.19 eV, as in HSE06. The band gap in HSE06 is 1.91 eV, and without phonons nothing is absorbed between the two.", "The transition across r²SCAN's least direct gap, at a point near k = (0.01, 0.5, 0.4), is forbidden or nearly so: its Kane energy 2|p|²/m is under 0.01 eV. The first transition at that point whose mean Kane energy is 1 eV or more lies 1.95 eV higher.", "Some polarisation reaches 1 per μm at 2.31 eV, and at 2.55 eV all of them do, a spread of 0.24 eV. By axis, it is first reached at 2.31 eV along a, 2.55 eV along b and 2.50 eV along c.", "Up to 9 eV, the mean ε₂, smoothed, has peaks of 8.6 at 3.8 eV and 7.9 at 5.9 eV.", "The mean index rises by 0.3896 from 656 to 486 nm, for an Abbe number of 5.0, which doesn't count, since the crystal absorbs at or near those wavelengths.", "Sunlight (AM1.5G) offers 16.7 mA/cm² above the band gap of 1.91 eV, of which a film 500 nm thick on a mirror, with no reflection at its front, absorbs 8.4 by direct transitions. With only the radiative loss of a perfect absorber with that gap, a film's efficiency would be 12.2%.", "Spin–orbit coupling, which is left out, narrows the least direct gap by 0.37 eV, and may move the onsets by as much. The absorption at 589 nm could then be much stronger. A solar cell's efficiency could be far from this one."]}, "run_times": {"this_property": ["HSE06 single point with band energies (16 atoms, 54 k-points, bands at 7 k-points): 64 s on 16 vCPUs (AMD EPYC).", "r²SCAN single point with independent-particle optics, 2 runs (16 atoms, 54 k-points): 56 s (1 k-point for the optics, 28 empty bands) and 15 min (71 empty bands) on 4 vCPUs (AMD EPYC).", "Together these used 82 vCPU-minutes."]}}